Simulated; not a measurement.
{"formula": "Hf0.233Ti0.767S3", "space_group": "P2_1/m", "property": "random alloy", "of": {"alloy": "Hf1-xTixS3", "x": 0.767}, "method": {"name": "r²SCAN+rVV10 on a special quasirandom cell of 120 atoms, at 0 K and without the entropy of mixing; the gap is HSE06's without spin–orbit coupling, self-consistent on one k-point, plus what a dense mesh adds in the end members, and with degenerate band edges averaged", "program": "The DFT code, and icet 4.0 for the arrangement", "known_error": "In our tests on 150 semiconductors to which it gave 1 to 4 eV, HSE06 missed the measured gap by 0.3 eV on average, and was up to about 1 eV too narrow in ionic ones; in 15 alloys, mostly of tetrahedral semiconductors, its bowing was 0.2 eV off on average."}, "notes": ["A point with no name holds a band edge of an end member, and in the alloy may lie on a valley's slope.", "The distances are means over each shared site's 8 nearest atoms.", "Coordinates of k are in the reciprocal axes of the conventional cell."], "caution": "Some of these results are doubtful; see the notes after them.", "values": {"band_gap_eV": 1.26, "band_gap_with_spin_orbit_eV": 1.26, "gap_type": null, "valence_top_at": "Γ", "conduction_bottom_at": "zone-boundary point k = (0, 0, 0.5)", "least_direct_gap_eV": 1.28, "gaps_to_the_conduction_edge_at_other_points_eV": {"near k = (0.2, 0, −0.05)": 1.49, "zone-boundary point k = (0.5, 0, −0.5)": 1.58, "zone-boundary point k = (0.5, 0, 0)": 1.67}, "bowing_at_this_x_eV": 0.21, "end_members_gaps_in_this_structure_eV": {"HfS3": 1.97, "TiS3": 1.08}, "mixing_energy_meV_per_atom": 4.5, "interaction_parameter_eV_per_shared_site": 0.102, "formation_energy_eV_per_atom": -1.211, "density_g_per_cm3": 3.8, "volume_Å3_per_atom": 19.08, "volume_above_vegards_law_percent": 0.4, "mean_nearest_neighbour_distances_Å": {"Hf–S": 2.6, "Ti–S": 2.53}}, "structure": {"cell": {"a": 5.025, "b": 3.45, "c": 8.881, "beta": 97.44}, "sites": [[{"Hf": 0.233, "Ti": 0.767}, "2e", 0.2153, 0.25, 0.3476], ["S", "2e", 0.0292, 0.25, 0.8226], ["S", "2e", 0.623, 0.25, 0.8256], ["S", "2e", 0.738, 0.25, 0.4492]], "relaxed_in": "r²SCAN+rVV10", "starting_structure": "one between the relaxed HfS3 and TiS3, both begun in the structure of HfS3, which is a calculated one from the Materials Project"}, "ground_state": {"method": "r²SCAN+rVV10", "program": "dft", "energy_above_hull_meV_per_atom": 5}, "notes_on_the_results": {"notes": ["The direct and indirect gaps are too close to tell which is the smaller.", "The structure is the supercell's average, in HfS3's symmetry, and the atoms lie up to 0.17 Å from its sites. A learned potential took the relaxation's first steps, and DFT finished it.", "The formation energy is relative to ω-Ti (lower in r²SCAN+rVV10 than its usual form), hcp Hf and orthorhombic S₈."]}, "run_times": {"this_property": ["r²SCAN+rVV10 single point, 2 runs (8 atoms): 5 s (40 k-points) and 16 s (60 k-points, spin-polarised) on 4 vCPUs.", "r²SCAN+rVV10 relaxation, 2 runs (8 atoms): 10 s (60 k-points, 7 steps) and 31 s (252 k-points, 4 steps) on 4 vCPUs (Intel Xeon).", "r²SCAN+rVV10 single point with band energies (8 atoms, 60 k-points, bands at 126 k-points): 14 s on 16 vCPUs (Intel Xeon).", "r²SCAN+rVV10 single point with band energies, 2 runs (8 atoms, 60 k-points): 8 s (bands at 32 k-points) and 17 s (bands at 11 k-points) on 4 vCPUs.", "r²SCAN+rVV10+SOC single point with band energies (8 atoms, 40 k-points, bands at 12 k-points): 23 s on 4 vCPUs (Intel Xeon Platinum 8488C).", "The learned potential PET-MAD, first guess at the structure, which DFT may not use (8 atoms): 10 s on 4 vCPUs (AMD EPYC).", "r²SCAN+rVV10 single point, 6 runs (8 atoms): from 4 s (80 k-points, light settings) to 7 s (80 k-points, spin-polarised, light settings) on 4 vCPUs (AMD EPYC), summing to 36 s.", "r²SCAN+rVV10 relaxation, 3 runs: from 10 s (8 atoms, 288 k-points, 3 steps) to 74 s (120 atoms, 2×2×2 k-mesh, 6 steps) on 16 vCPUs, summing to 97 s.", "r²SCAN+rVV10 single point with band energies, 2 runs: 3 s (8 atoms, 150 k-points, bands at 244 k-points) and 41 s (120 atoms, 1 k-point, bands at 5 k-points) on 16 vCPUs.", "r²SCAN+rVV10 single point with band energies, 4 runs (8 atoms): from 3 s (15 k-points, bands at 5 k-points) to 6 s (150 k-points, bands at 22 k-points) on 4 vCPUs (AMD EPYC), summing to 17 s.", "The learned potential PET-MAD, relaxations of the shaken end members, with the choice of their supercell (120 atoms): 51 s on 4 vCPUs (AMD EPYC).", "HSE06 single point with band energies, 4 runs (8 atoms, bands at 5 k-points): from 8 s (120 k-points) to 30 s (15 k-points) on 16 vCPUs, summing to 78 s.", "icet and the learned potential PET-MAD, search for a special quasirandom structure, and its relaxation to start DFT from (120 atoms): 77 s on 4 vCPUs (AMD EPYC).", "r²SCAN+rVV10+SOC single point with band energies, 2 runs (8 atoms, 15 k-points, bands at 5 k-points): 6 to 7 s each on 4 vCPUs (AMD EPYC).", "HSE06 single point with unfolded bands (120 atoms, 1 k-point, bands at 5 k-points): 58 min on 32 vCPUs (Intel Xeon).", "Together these used 32 vCPU-hours.", "Of these, the runs added for a random alloy's supercell (methods run: r²SCAN+rVV10, a learned potential, HSE06, r²SCAN+rVV10+SOC) used 32 vCPU-hours.", "A calculation may also rest on runs that weren't added for it.", "Its runs, timed or not, include those on its pure end members."]}}